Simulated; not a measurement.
{"formula": "FeCl2", "space_group": "C2/m", "property": "Bader charges", "method": {"name": "r²SCAN+U+rVV10 (U = 2.5 eV on Fe), with Bader's analysis of the density", "program": "our DFT code", "known_error": "In our tests on over 100 crystals, our DFT code's and VASP's mean charges of an element differed by 0.01 e in the median, and by about 0.3 e at most, in perchlorates, where our DFT code's match a calculation with all the electrons."}, "notes": ["A Bader charge is not an oxidation state: in a salt it's usually smaller, and in an alloy it also counts how the atoms share the space.", "Our own script averages the atoms' charges, and gives any maximum of the density on a bond between two like atoms of a non-metal or metalloid to those atoms.", "The remaining notes are on the crystal's structure and ground state.", "In our tests on five chlorides and bromides, the gap in r²SCAN with a U was up to 1.5 eV too narrow.", "r²SCAN+U+rVV10 can choose the wrong magnetic order, or give one to a crystal that really has none.", "With a U, an order of the d orbitals can distort a crystal far more than it really does."], "caution": "The crystal's structure or ground state is in some doubt; see the notes after the results.", "values": {"mean_charges_e": {"Fe": 1.36, "Cl": -0.68}, "mean_basin_volumes_Å3": {"Fe": 10.7, "Cl": 27.0}}, "structure": {"cell": {"a": 6.283, "b": 3.543, "c": 5.809, "beta": 90.01}, "sites": [["Fe", "2a", 0, 0, 0], ["Cl", "4i", 0.3343, 0, 0.7622]], "relaxed_in": "r²SCAN+U+rVV10 (U = 2.5 eV on Fe)", "starting_structure": "a calculated one from the Materials Project"}, "ground_state": {"method": "r²SCAN+U+rVV10", "program": "our DFT code", "energy_above_hull_meV_per_atom": 0, "magnetic_order": "antiferromagnetic"}, "notes_on_the_results": {"notes": ["The remaining notes are on the crystal's structure and ground state.", "The crystal's relaxation began in space group P-3m1 with 3 atoms in the primitive cell, and didn't keep that symmetry.", "Learned potentials relaxed some other structures of this formula and put them higher, and DFT didn't calculate them, so one may still be lower."]}, "run_times": {"this_property": ["Our DFT code, r²SCAN+U+rVV10 single point with Bader charges (6 atoms, 324 k-points, spin-polarised): 11 s on 16 vCPUs (AMD EPYC)."]}}